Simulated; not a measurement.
{"formula": "FrRbI2", "space_group": "R-3m", "property": "band gap", "method": {"name": "HSE06, without phonons or spin–orbit coupling, but for the values that name the coupling", "program": "dft"}, "notes": ["The change that spin–orbit coupling makes to the gap is from HSE06 made self-consistent with it.", "The remaining notes are on the crystal's structure and ground state.", "Nearly all the compounds of Fr from which the hull is built are copies of like elements' compounds, so a missing competing phase is likelier than usual."], "structure": {"cell": {"a": 5.316, "c": 26.447}, "sites": [["Fr", "3a", 0, 0, 0], ["Rb", "3b", 0, 0, 0.5], ["I", "6c", 0, 0, 0.243]], "relaxed_in": "r²SCAN+rVV10", "starting_structure": "a guess, made by putting other elements into another crystal's structure, with its cell estimated from like compounds, by learned potentials and a fit to DFT's volumes"}, "values": {"band_gap_eV": 4.69, "gap_type": "direct", "valence_top_at": "Γ", "conduction_bottom_at": "Γ", "least_direct_gap_eV": 4.69, "band_gap_with_spin_orbit_eV": 4.33, "least_direct_gap_with_spin_orbit_eV": 4.33}, "ground_state": {"method": "r²SCAN+rVV10", "program": "dft", "energy_above_hull_meV_per_atom": 32, "band_gap_eV": 4.17, "band_gap_with_spin_orbit_eV": 3.84, "magnetic_order": "none"}, "notes_on_the_results": {"on_the_method": {"known_error": "In our tests on ten ionic halides to which it gave 4 to 6 eV, HSE06 was 1.1 to 2.6 eV narrower than the measured band gap."}}, "run_times": {"this_property": ["HSE06 single point with band energies (4 atoms, 36 k-points, bands at 2 k-points): 17 s on 16 vCPUs (Intel Xeon).", "HSE06 single point (4 atoms, 25 k-points): 10 s on 16 vCPUs (Intel Xeon).", "HSE06+SOC single point (4 atoms, 25 k-points): 2.4 min on 16 vCPUs (Intel Xeon).", "Together these used 45 vCPU-minutes."]}}